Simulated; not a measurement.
{"formula": "Mn2Co5SnB2", "space_group": "P4/mbm", "property": "magnetic ground state among collinear orders", "method": {"name": "r²SCAN", "program": "dft", "known_error": "On metals of V to Ni other than oxides and halides in our tests, it told rightly whether a magnet has a net moment or is an antiferromagnet in 82 of 96, made strong magnets' net moments 14% too large on average, and gave moments to 13 of 22 that have no magnetic order. Its competing phases and elements may have used any of our builds. Put on one zero, their energies agreed within 0.13 meV per atom in nine of ten, but about one magnetic run in fifty ended in another state."}, "notes": ["The moments are spins alone, and a site's is that within a sphere whose radius is about 0.4 of its atom's shortest bond.", "A label such as Co1 counts that element's sites, in the structure's order.", "The values with spin–orbit coupling rest on a further run, with no atom moved and the spins started along c. All the others leave it out.", "Moments that are too large can reverse the polarisation's sign, as they do in iron.", "r²SCAN puts the magnetic metals Cr, Fe and Co too low in energy beside many of their compounds, so one that has been made can seem unstable, most of all where that element is among its competing phases. r²SCAN puts grey tin, the reference for Sn, about 0.1 eV per atom too far below white tin, the metal (against the real difference in Mehl et al., arXiv:2010.07168). So a metal's formation energy can be about 0.1 eV too high for each Sn atom, as our fit to measured intermetallics also finds, with a wide scatter. That changes its energy above the hull only where elemental Sn is a competing phase.", "In our tests r²SCAN made most magnetic metals' net moments too large, a few by over half. A weak moment can be several times too large, and even a large one may not be real."], "caution": "Some of these results are doubtful; see the notes after them.", "values": {"magnetic_order": "ferromagnetic", "kind_of_order_is_decided_in_this_method": true, "net_moment_μB_per_formula_unit": 10.32, "magnetisation_T": 1.1, "site_moments_μB": {"Mn": 3.62, "Co1": 0.79, "Co2": 0.75, "Sn": -0.04, "B": -0.12}, "spin_polarisation_at_fermi_level_percent": -12, "with_spin_orbit": {"sizes_of_spin_moments_μB": {"Mn": 3.62, "Co": 0.75}, "net_spin_moment_μB_per_formula_unit": 10.23}, "without_it_on_the_same_k_points": {"sizes_of_spin_moments_μB": {"Mn": 3.62, "Co": 0.75}, "net_spin_moment_μB_per_formula_unit": 10.23}, "list_of_orders": [{"order": "parallel spins", "energy_meV_per_magnetic_atom": 0}, {"order": "spins opposed in none of the Mn–Mn pairs at 2.90 Å and all at 4.52 Å", "energy_meV_per_magnetic_atom": 44}, {"order": "spins opposed in all of the Mn–Mn pairs at 2.90 Å and none at 4.52 Å", "energy_meV_per_magnetic_atom": 77}, {"order": "spins opposed in all of the Mn–Mn pairs at 2.90 Å and half at 4.52 Å", "energy_meV_per_magnetic_atom": 91}]}, "structure": {"cell": {"a": 8.672, "c": 2.903}, "sites": [["Mn", "4g", 0.1755, 0.6755, 0], ["Co", "2c", 0, 0.5, 0.5], ["Co", "8j", 0.0707, 0.2272, 0.5], ["Sn", "2a", 0, 0, 0], ["B", "4g", 0.3801, 0.8801, 0]], "relaxed_in": "r²SCAN", "starting_structure": "a guess, made by putting other elements into a known structure and scaling its cell"}, "ground_state": {"method": "r²SCAN", "program": "dft", "energy_above_hull_meV_per_atom": 82}, "notes_on_the_results": {"notes": ["By their coarse meshes of k-points, the list's energies can be several meV off.", "The polarisation is averaged over about 0.1 eV, and is negative since it favours the minority spin.", "This is the lowest state found from 20 collinear starts. The list's distances and energies, per Mn or Co atom, are from rougher runs with fewer k-points, on the structure relaxed from parallel spins. With the two compared states relaxed and with the full k-points, the best other state lies 37 meV per Mn or Co atom higher. The list leaves out further states, from +49 up."]}}